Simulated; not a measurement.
{"formula": "Sc8CP3S3", "space_group": "R-3m", "property": "Bader charges", "method": {"name": "r²SCAN, with Bader's analysis of the density", "program": "our DFT code", "known_error": "In our tests on over 100 crystals, our DFT code's and VASP's mean charges of an element differed by 0.01 e in the median, and by about 0.3 e at most, in perchlorates, where our DFT code's match a calculation with all the electrons."}, "notes": ["Sites are numbered by element in the order of the structure's list, and are given only where an element's atoms differ by 0.05 e or more.", "A Bader charge is not an oxidation state: in a salt it's usually smaller, and in an alloy it also counts how the atoms share the space.", "Our own script averages the atoms' charges, and gives any maximum of the density on a bond between two like atoms of a non-metal or metalloid to those atoms.", "Electrons between the atoms, as in an electride, count as an atom's unless the density has a maximum there."], "structure": {"cell": {"a": 7.349, "c": 18.006}, "sites": [["Sc", "6c", 0, 0, 0.2533], ["Sc", "18h", 0.1515, 0.8485, 0.0742], ["C", "3a", 0, 0, 0], ["P", "9e", 0.5, 0, 0], ["S", "9d", 0.5, 0, 0.5]], "relaxed_in": "r²SCAN", "starting_structure": "a calculated one from the Alexandria database"}, "values": {"mean_charges_e": {"Sc": 1.61, "C": -2.25, "P": -1.95, "S": -1.59}, "charges_of_unlike_sites_e": {"Sc1": 1.69, "Sc2": 1.58}, "mean_basin_volumes_Å3": {"Sc": 12.3, "C": 18.9, "P": 28.2, "S": 26.3}}, "ground_state": {"method": "r²SCAN", "program": "our DFT code", "energy_above_hull_meV_per_atom": 43, "magnetic_order": "none"}, "run_times": {"this_property": ["Our DFT code, r²SCAN single point with Bader charges (15 atoms, 7×7×7 k-mesh): 12 s on 16 vCPUs (AMD EPYC)."]}}